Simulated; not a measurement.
{"formula": "BaAu2F12", "space_group": "P-4m2", "property": "Seebeck coefficient against doping and temperature", "of": {"carriers": "electrons"}, "method": {"name": "Boltzmann equation at a constant relaxation time, on r²SCAN's bands with spin–orbit coupling and without rVV10", "program": "The DFT code and BoltzTraP2 26.3.1", "known_error": "In our only tests with gaps over 1 eV in r²SCAN, on three oxides and TiCoSb, whose gaps reach 2.2 eV, it fell short of all 14 measured coefficients, typically by a third."}, "notes": ["BoltzTraP2 interpolated the bands from 53 k-points that symmetry leaves distinct, and misses further points near the edges by about 1 meV.", "Each mass is that of one parabolic band with as many electrons and the same conductivity or Seebeck coefficient.", "The values without an axis are for grains of all orientations side by side.", "While one sign of carrier conducts, the coefficient depends on how the relaxation time changes with energy, and not on its length. The second set of values has scattering in proportion to the density of states, which in doped crystals missed measurements by more, nearly always falling short, and sometimes had the wrong sign.", "The highest power factor is sought among the dopings of 10¹⁷ to 10²¹ per cm³ that give the coefficient the carriers' own sign, and leave the Fermi level within 0.5 eV of the gap.", "Doping only moves the Fermi level in the static crystal's bands, which is crude at 10²¹ per cm³. Phonon drag and polarons are left out, and whether the crystal can be so doped or so heated isn't calculated.", "The remaining notes are on the crystal's structure and ground state.", "In our tests on compounds of Rh, Ir, Pd, Pt or Au with oxygen or a halogen, the gap in r²SCAN+rVV10 was typically 30 to 50% narrower than HSE06's, which may itself be too wide."], "values": {"net_doping_per_cm3": [1e+18, 1e+19, 1e+20, 1e+21], "seebeck_coefficient_microvolt_per_K": {"300 K": [-644, -447, -256, -97], "600 K": [-732, -533, -336, -146], "900 K": [-773, -575, -377, -181]}, "seebeck_coefficient_with_scattering_by_density_of_states_microvolt_per_K": {"300 K": [-558, -361, -176, -50], "600 K": [-665, -467, -272, -94], "900 K": [-722, -524, -326, -136]}, "seebeck_coefficient_by_axis_microvolt_per_K": {"a": {"300 K": [-639, -441, -252, -99], "600 K": [-735, -537, -340, -153], "900 K": [-777, -579, -381, -186]}, "c": {"300 K": [-649, -451, -260, -96], "600 K": [-729, -531, -333, -140], "900 K": [-770, -572, -374, -177]}}, "conductivity_over_relaxation_time_1e18_per_ohm_m_s": {"300 K": [0.015, 0.15, 1.5, 13], "600 K": [0.011, 0.11, 1.1, 9.3], "900 K": [0.0077, 0.077, 0.76, 6.6]}, "conductivity_over_relaxation_time_by_axis_1e18_per_ohm_m_s": {"a": {"300 K": [0.01, 0.1, 0.98, 7.8], "600 K": [0.0072, 0.072, 0.71, 6.0], "900 K": [0.0051, 0.051, 0.5, 4.4]}, "c": {"300 K": [0.026, 0.26, 2.6, 22], "600 K": [0.019, 0.19, 1.9, 16], "900 K": [0.013, 0.13, 1.3, 11]}}, "fermi_level_above_the_conduction_band_bottom_eV": {"300 K": [-0.12, -0.06, 0.0, 0.1], "600 K": [-0.32, -0.2, -0.08, 0.06], "900 K": [-0.54, -0.36, -0.18, 0.01]}, "conductivity_mass_in_electron_masses": {"300 K": [1.8, 1.8, 1.9, 2.2], "600 K": [2.5, 2.5, 2.6, 3.0], "900 K": [3.7, 3.7, 3.7, 4.3]}, "seebeck_mass_in_electron_masses": {"300 K": [3.2, 3.2, 3.3, 3.5], "600 K": [3.2, 3.2, 3.2, 2.9], "900 K": [2.9, 2.9, 2.9, 2.7]}, "highest_power_factor_over_relaxation_time_1e10_W_per_m_K2_s": {"300 K": 14, "600 K": 21, "900 K": 22}, "doping_at_that_power_factor_per_cm3": {"300 K": 5e+20, "600 K": 6e+20, "900 K": 9e+20}, "seebeck_coefficient_at_that_power_factor_microvolt_per_K": {"300 K": -143, "600 K": -183, "900 K": -194}, "gap_of_these_bands_eV": 2.3}, "structure": {"cell": {"a": 6.223, "c": 6.505}, "sites": [["Ba", "1a", 0, 0, 0], ["Au", "2g", 0, 0.5, 0.2818], ["F", "2g", 0, 0.5, 0.5722], ["F", "2g", 0, 0.5, 0.9858], ["F", "8l", 0.2075, 0.2735, 0.2735]], "relaxed_in": "r²SCAN+rVV10", "starting_structure": "a guess, made by putting other elements into another crystal's structure, and relaxing or resizing it with learned potentials"}, "ground_state": {"method": "r²SCAN+rVV10", "program": "dft", "energy_above_hull_meV_per_atom": 20, "magnetic_order": "none"}, "notes_on_the_results": {"notes": ["The bands have a gap of 2.30 eV, against a gap of 2.39 eV without spin–orbit coupling.", "Within 0.3 eV of their bottom, the conduction bands have minima at M (one valley), at Γ (one valley, 0.01 eV higher) and at M (one valley, 0.05 eV higher). Valleys with a barrier of under 15 meV between them count as one.", "The remaining notes are on the crystal's structure and ground state.", "The crystal lies 20 meV per atom above another structure of this formula, one built by analogy with a form of BaSb₂F₁₂, in space group P1."]}, "run_times": {"this_property": ["r²SCAN single point, 2 runs (15 atoms): 15 s (36 k-points) and 25 s (150 k-points) on 4 vCPUs (AMD EPYC).", "r²SCAN single point with band energies, 3 runs (15 atoms, 36 k-points): from 14 s (bands at 7 k-points) to 33 s (bands at 46 k-points) on 4 vCPUs (AMD EPYC), summing to 64 s.", "r²SCAN+SOC single point with band energies, 2 runs (15 atoms, 36 k-points): 20 s (bands at 24 k-points) and 24 s (bands at 57 k-points) on 16 vCPUs (AMD EPYC).", "BoltzTraP2, band interpolation and Boltzmann transport (15 atoms, 20 bands, 53 irreducible k-points): 4 s on 4 vCPUs (Intel Xeon).", "BoltzTraP2, band interpolation and search for valleys (15 atoms, 20 bands, 53 irreducible k-points): 2 s on 4 vCPUs (Intel Xeon).", "Together these used 19 vCPU-minutes."]}}